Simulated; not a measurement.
{"formula": "Na3BiCd2O6", "space_group": "C2/m", "property": "spin–orbit splittings at the band edges", "method": {"name": "r²SCAN with spin–orbit coupling", "program": "dft", "known_error": "In our tests on 11 semiconductors with no atom heavier than tellurium, r²SCAN's split-off energies were typically 5% under the measured ones (in Carrier and Wei, arXiv:cond-mat/0403409), while its gaps are usually too narrow, and its spin splittings have had only one test against measurement (Sakano et al., arXiv:1205.3005)."}, "notes": ["The bands, and so the gap, were made self-consistent with spin–orbit coupling, with no atom moved.", "The crystal has an inversion, which with time reversal keeps every level twofold, so no band's spins are split.", "Coordinates of k are in the reciprocal axes of the conventional cell.", "The remaining notes are on the crystal's structure and ground state.", "The gap of an oxide of Zn, Cd, In or tetravalent Sn in r²SCAN is often half the real one."], "values": {"r²SCAN_gap_without_the_coupling_eV": 1.42, "r²SCAN_gap_with_the_coupling_eV": 1.44, "valence_top_at": "near k = (0.27, 0, 0.35)", "conduction_bottom_at": "Γ", "valence_spin_splitting_meV": 0, "valence_spin_splitting_coefficient_α_eV_Å": 0, "conduction_spin_splitting_meV": 0, "conduction_spin_splitting_coefficient_α_eV_Å": 0}, "structure": {"cell": {"a": 5.765, "b": 9.954, "c": 5.785, "beta": 109.75}, "sites": [["Na", "2a", 0, 0, 0], ["Na", "4g", 0, 0.3294, 0], ["Bi", "2d", 0, 0.5, 0.5], ["Cd", "4h", 0, 0.1666, 0.5], ["O", "4i", 0.268, 0, 0.718], ["O", "8j", 0.2274, 0.3465, 0.7234]], "relaxed_in": "r²SCAN", "starting_structure": "a calculated one from the Alexandria database"}, "ground_state": {"method": "r²SCAN", "program": "dft", "energy_above_hull_meV_per_atom": 0, "magnetic_order": "none"}, "notes_on_the_results": {"notes": ["Without the coupling, neither edge is a threefold level that lies clear of the other bands, so no split-off energy is given."]}, "run_times": {"this_property": ["r²SCAN+SOC single point with band energies (12 atoms, 63 k-points, with a search for the band edges over many further k-points): 18 s on 16 vCPUs (AMD EPYC)."]}}